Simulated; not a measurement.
{"formula": "LiCl", "space_group": "Fm-3m", "property": "the optical frequencies, with the atoms that move in each", "method": {"name": "lattice dynamics at Γ, starting from the crystal as relaxed in vdW-DF2", "program": "VASP 6.6.1", "run_in": "vdW-DF2", "as_run": ["VASP calculated the vibrations at Γ from displacements in vdW-DF2, for the relaxed crystal."], "in_general": "The harmonic frequencies at the zone centre of the primitive cell are calculated in the ground state's own method and magnetic order, for a metal or an insulator. They leave out the longitudinal shift, anharmonicity and the rest of the zone, so they can't show that a crystal is stable. Against 15 or more crystals' measurements, r²SCAN's and HSE06's highest frequency was typically 2 or 3% off, more if soft. Our DFT code gives the force constants, or VASP the forces on displaced atoms, from which our own scripts take them. The scripts impose the crystal's symmetry and the acoustic sum rule, and find the modes."}, "notes": ["VASP calculated the vibrations at Γ from displacements in vdW-DF2, for the relaxed crystal."], "values": {"lowest_optical_vibration_at_Γ_in_cm⁻¹": 145, "highest_vibration_at_Γ_without_the_longitudinal_shift_in_cm⁻¹": 145}, "structure": {"cell": {"a": 5.199}, "sites": [["Li", "4a", 0, 0, 0], ["Cl", "4b", 0.5, 0.5, 0.5]], "relaxed_in": "vdW-DF2", "starting_structure": "a measured one from the Crystallography Open Database"}, "notes_on_the_results": {"notes": ["Optical vibrations at Γ in cm⁻¹: 145 (×3). Its kinetic energy is 84% Li and 16% Cl. In a polar crystal these are the transverse frequencies.", "Each element's frequency in cm⁻¹, if one of its atoms moved in every primitive cell, all in step, with the other atoms held, as a root mean square over sites and directions: Li 133 and Cl 59. That leaves out the forces between an atom and its own copies, the nearest 3.7 Å away, so an atom that moved alone could be far faster. The root mean square of all the frequencies at Γ, with the three acoustic ones as zero, is 103 cm⁻¹."]}, "run_times": {"this_calculation": ["VASP, vdW-DF2 forces in one displaced cell for Γ phonons, 2 runs (2 atoms, 6×6×6 k-mesh): 14 to 15 s each on 16 vCPUs (Intel Xeon)."]}}